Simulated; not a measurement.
{"formula": "CuSe2", "space_group": "P6_3/mmc", "property": "optical response and colour of a metal", "method": {"name": "r²SCAN", "program": "dft", "known_error": "In our tests on 21 metals, its reflectance near 633 nm missed the measured one by 4 percentage points in the median, but by 19 to 28 in copper, TiN and AuAl₂, and in an earlier test by 38 in VN."}, "notes": ["The spectrum is that of independent particles, without local fields or spin–orbit coupling. The free electrons' damping isn't calculated, but taken as 0.1 eV. The transitions between bands are smeared by 0.1 eV, and their lifetimes, which would smooth peaks and dips, are left out.", "r²SCAN puts the filled d bands of Cu too high, so any transitions from them begin too low, in a true metal by some tenths of an eV.", "The lowest plasmon is taken as the first energy at which ε₁ rises through zero with an ε₂ under 2, or under 5 if that zero is sharp. The strongest peak of energy loss can lie far higher. Over 8 eV ε₁ often grazes zero, so the plasmon can be many eV wide, and another zero could have counted. Its energy hasn't been tested against measurement."], "caution": "The crystal's structure or ground state is in some doubt; see the notes after the results.", "structure": {"cell": {"a": 3.846, "c": 9.711}, "sites": [["Cu", "2a", 0, 0, 0], ["Se", "4f", "1/3", "2/3", 0.129]], "relaxed_in": "r²SCAN", "starting_structure": "a calculated one from the Alexandria database"}, "values": {"unscreened_plasma_energy_of_free_electrons_eV": 4.28, "least_unscreened_plasma_energy_over_polarisations_eV": 3.98, "polarisation_of_plasmon_and_onset": "along c", "lowest_plasmon_eV": 16.45, "interband_onset_eV": null, "reflectance_percent": {"450 nm": 26, "550 nm": 54, "633 nm": 53, "650 nm": 52}, "permittivity_at_633_nm": {"ε1": 3.3, "ε2": 16}, "interband_ε2": {"0.5 eV": 35, "0.75 eV": 17, "1 eV": 11, "1.25 eV": 9.1, "1.5 eV": 11, "2 eV": 17, "3 eV": 7.5, "5 eV": 5.4}, "colour_CIELAB": {"L*": 77, "a*": -5, "b*": 29, "C*": 30}, "sunlight_absorbed_by_an_opaque_piece_percent": 48, "daylight_through_a_10_nm_film_percent": 51, "width_of_hyperbolic_range_eV": 0.0, "absorption_of_a_small_sphere_in_water_um2_per_um3": {"400 to 700 nm": 28, "700 to 1350 nm": 11}, "mean_interband_ε2_from_800_to_2500_nm": 15}, "measured": ["Measured on CuSe2 (phase not stated): plasma energy 5.4 eV (approximate, free-carrier part with interband transitions removed, reflectivity Drude-oscillator fit)."], "ground_state": {"method": "r²SCAN", "program": "dft", "energy_above_hull_meV_per_atom": 29, "magnetic_order": "none"}, "notes_on_the_results": {"notes": ["A reflectance is a flat surface's at normal incidence, and the colour is that of its mirror reflection in daylight. They and ε are means over polarisations. The film is free-standing, and the sunlight is AM1.5G. The sphere is far smaller than the wavelength, and a value for a range is a mean over photon energy.", "The crystal is so anisotropic that the film is calculated from the whole tensor of ε, and not from its mean. The film's value is the daylight that passes through flat grains which are much wider than the wavelength, averaged over all their orientations, for unpolarised light that falls face on. A single crystal 10 nm thick would pass 41 to 65%, depending on its orientation. A film whose grains are far smaller than its thickness would pass 45%, by Bruggeman's effective medium. We haven't tested either model of the grains against a measured film, and grains of a size between them can give a value outside both.", "The free electrons' plasma energy is 4.28 eV (4.0 across c and 4.8 along c). The plasmon is given for light polarised along c, where the crystal conducts best. That polarisation's ε₁ first rises through zero at 1.09 eV, but with an ε₂ of 11 that is too damped to count as a plasmon. The lowest zero that is sharp, or has little loss, is the plasmon at 16.45 eV. By axis, the lowest plasmons are: 2.63 eV across c and none under 8 eV (a zero at 1.09 eV is too damped) along c.", "Up to 8 eV, the mean ε₂ of the transitions between bands has local peaks of 17 at 2.0 eV, 9.1 at 2.8 eV, 6.1 at 4.7 eV and 8.4 at 6.6 eV. For light polarised along c, the ε₂ of the transitions between bands is already over 1 at 0.3 eV, the lowest energy that is looked at, so no onset is given. A clear window, in which it stays under 1 just above the plasmon, is looked for only where the plasmon lies under 5 eV.", "At 633 nm, by axis, ε is −3.8 + 7.3i across c and 17 + 34i along c. Depending on the polarisation, it reflects 51% across c and 58% along c, a contrast of 6 points by the unrounded values.", "Between 0.5 and 5 eV, a small sphere of it in water absorbs with its most prominent peak at 2.39 eV, where its cross-section for each volume is 49 μm² per μm³ and ε is −1.8 + 2.9i for the polarisation that absorbs most. The sphere's plasmon needs ε₁ near −3.5 and a small ε₂.", "From 4.74 eV to 7.06 eV, ε₁ is negative for one polarisation and positive for another, and that is the widest of several such stretches. But to count as hyperbolic it has to be larger in size than ε₂ in both, and no such range is 0.05 eV wide. Within that stretch it comes nearest at 5.76 eV, where ε is 7.9 + 3.5i across c and −4.0 + 6.7i along c.", "The remaining notes are on the crystal's structure and ground state.", "Another structure of this formula, a measured one (COD 4105298) in space group Pnnm, lies 27 meV per atom below the crystal."]}, "run_times": {"this_property": ["r²SCAN single point with independent-particle optics (6 atoms, 605 k-points, 89 bands, k·p interpolation between the k-points): 89 s on 4 vCPUs (Intel Xeon)."]}}